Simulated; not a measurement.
{"subject": "Diffusion of one Fe adatom on Ru(0001)", "series": ["Adatoms on Ru(0001), in which the adatom changes", "Fe adatoms on metals' close-packed faces, in which the substrate's metal changes"], "substrate": "The cell has Ru₆₄ and one adatom, in 10.79 × 10.79 Å at 60°, and is 21.9 Å high. It was cut from the hcp crystal (a = 2.697 Å in r²SCAN+rVV10, and r²SCAN+rVV10's c/a of 1.577), with close-packed rows along x, and its lowest 32 atoms are held. The clean slab was relaxed in each semilocal method, also from one random shake, which found nothing lower by over 0.02 eV. No other reconstruction was tried, whatever the real face does.", "method": {"r²SCAN+rVV10": "Plane-wave PAW in the DFT code, with a cutoff of 510 eV (the middle of a smooth one), 3 × 3 k-points centred on Γ, Gaussian smearing of 0.15 eV extrapolated to zero, and a dipole correction. Spin is collinear, with a free moment. Each site and saddle is converged to 0.03 eV/Å on DFT's own forces, and each saddle's DFT curvature along its path is negative or nearly zero, unless a doubt says otherwise. Forces had an SCF tolerance of 1e-6 eV an atom, which is looser than the default. Each energy had the default, and the program's search for lower electronic states.", "PBEsol": "Converged in the same way at its own lattice constant (-0.2%), with a cutoff of 420 eV. Its points began at r²SCAN+rVV10's, and it had no search of its own for other sites or paths.", "RPBE": "Converged in the same way at its own lattice constant (+1.4%), with a cutoff of 420 eV. Its points began at r²SCAN+rVV10's, and it had no search of its own for other sites or paths.", "search": "The learned potential PET-OMat-S v1.0.0, corrected to this case's 11 r²SCAN+rVV10 points, proposed the structures. From 6 unlike places it found 2 sites and traced 2 paths between sites, and 4 exchanges with one surface atom, of which DFT followed the lowest if it came within about 0.6 eV of the hops. Every energy here is DFT's, but which sites a saddle joins, and the stability of each point in other directions, rest on that corrected potential. An exchange that DFT didn't follow can still end far below the adatom's lowest site.", "left_out": "The energies have no zero-point or thermal part, and no spin–orbit coupling. The cell is neutral, and the surface has no defects but those named."}, "known_errors": ["Against 87 measured barriers on flat faces, mostly of metals, r²SCAN+rVV10's median error is 26% (0.08 eV), more often too high than too low, which misses our mark of 20%. Between cases that share an adatom or a substrate and differ by over 0.1 eV, it has the right order in 169 of 186 pairs, with a mean error of 47% of the mean difference. The measurements have errors too, and those of different laboratories sometimes differ severalfold. On the 67 that all three have, the median errors are 25% in r²SCAN+rVV10, 26% in PBEsol and 19% in RPBE.", "Against 26 measured adsorption energies of metal atoms, nearly all on metals, r²SCAN+rVV10's median error is 26% (0.53 eV; always guessing the measured median gives 15%), and it binds too strongly in 21. That misses our mark of 10%.", "A harder search from other starts, begun on another potential, was made for 24 random cases of this sort. It changed none of 31 barriers by over 0.03 eV, and 2 more had a value in only one of the searches. Rearranged structures are only met by chance, and it met one over 0.1 eV below the usual search's lowest in 1 of those cases. In one its lowest site was 1.6 eV (20%) higher.", "In 15 random cases on flat metals, two more layers with a finer k-mesh and more vacuum changed barriers by a mean of 0.01 eV (2% of their mean size) and at most 0.03 eV, and adsorption energies by a mean of 0.04 eV (1% or less of their mean size) and at most 0.14 eV. In 1 case the larger cell gave no barrier. In one more the two cells' lowest sites were unlike structures, 2.8 eV apart.", "In 11 random cases on flat metals, a wider cell changed barriers by a mean of 0.01 eV (3% of their mean size) and at most 0.07 eV, and adsorption energies by a mean of 0.04 eV (1% of their mean size) and at most 0.11 eV. In one more the two cells' lowest sites were unlike structures, 1.1 eV apart."], "meanings": "An adsorption energy is from the clean slab and the free atom, and is negative where the atom binds. A barrier for hopping is the highest saddle on the lowest route that was found from the adatom's lowest site to a copy of it, less that site's energy. A structure counts as rearranged, and not as a site, if an atom of the slab has left its place, or if the adatom lies over 2 Å below where it would touch the slab from above (by covalent radii).", "energies_eV": {"barrier for hopping, in the easiest direction": {"r²SCAN+rVV10": 0.248, "PBEsol": 0.305, "RPBE": 0.25}, "adsorption energy": {"r²SCAN+rVV10": -4.373, "PBEsol": -4.885, "RPBE": -3.743}}, "agreement_between_methods": ["The barrier for hopping spans 0.057 eV among these 3 methods, or 21% of their mean size.", "The adsorption energy spans 1.142 eV among these 3 methods, or 26% of their mean size.", "They agree on the sign of each energy that more than one of them gives."], "rates_per_second": {"about": "At 25, 100, 250 and 400 °C, for crossing one copy of that saddle from the site that its barrier counts from, by transition-state theory with no tunnelling or recrossing. Every method takes r²SCAN+rVV10's prefactors, which treat the adatom alone, on a held slab, as a quantum harmonic oscillator. The prefactors haven't been checked against measurements, and an error of 0.1 eV in a barrier changes a rate 49-fold at 25 °C and 5.6-fold at 400 °C.", "hopping, in the easiest direction": {"prefactor": "2.8e12, 2.8e12, 2.8e12, 2.8e12 (from vibrations of 3.4, 3.4 and 6.5 THz at the site, and 4.2 and 6.5 THz across the saddle)", "r²SCAN+rVV10": "1.8e8, 1.3e9, 1.1e10, 3.9e10", "PBEsol": "2.0e7, 2.1e8, 3.2e9, 1.5e10", "RPBE": "1.7e8, 1.2e9, 1.1e10, 3.8e10", "fastest_over_slowest": "9.2, 5.9, 3.5, 2.7"}}, "routes_in_r²SCAN+rVV10": {"barrier for hopping, in the easiest direction": "Routes of this height span the whole plane. On the corrected potential one of them has 2 moves, of 1.6 and 1.6 Å, and advances by (-1.4, 2.3) Å."}, "sites_and_saddles_in_r²SCAN+rVV10": {"lowest site": {"place": "an hcp hollow (above an atom of the second layer)", "nearest_neighbours_A": "3 Ru at 2.42", "height_over_the_clean_slab's_outermost_atom_A": 1.81, "most_displaced_atom_of_the_slab": "Ru, by 0.08 Å", "adatom's_Bader_charge_e": 0.4, "adatom's_Hirshfeld_moment_muB": 3.42, "cell's_moment_muB": 3.79, "change_in_the_work_function_eV": -0.48, "atoms_around_the_adatom_A": "Fe 0.00 0.00 0.00; Ru 1.42 -0.82 -1.78; Ru -1.42 -0.82 -1.78; Ru 0.00 1.63 -1.78; Ru 0.00 -3.11 -1.80; Ru 2.70 1.56 -1.80; Ru -2.70 1.56 -1.80; Ru 0.00 0.00 -3.87"}, "saddle of the hop": {"energy_over_the_lowest_site_eV": 0.248, "place": "a bridge", "nearest_neighbours_A": "2 Ru at 2.37, 1 Ru at 2.82", "height_over_the_clean_slab's_outermost_atom_A": 1.88, "most_displaced_atom_of_the_slab": "Ru, by 0.08 Å", "adatom's_Bader_charge_e": 0.41, "adatom's_Hirshfeld_moment_muB": 3.41, "cell's_moment_muB": 3.77, "change_in_the_work_function_eV": -0.52, "adatom's_rough_share_of_the_motion_along_the_path": 0.97, "atoms_around_the_adatom_A": "Fe 0.00 0.00 0.00; Ru -0.58 -1.32 -1.88; Ru 0.85 1.16 -1.88; Ru -1.86 1.07 -1.82; Ru 2.15 -1.24 -1.84; Ru -0.53 3.42 -1.87; Ru -3.23 -1.25 -1.87; Ru 0.82 -0.47 -3.94; Ru 3.52 1.09 -1.88; Ru 0.82 -3.59 -1.88"}, "other site 1": {"energy_over_the_lowest_site_eV": 0.179, "place": "an fcc hollow (above no atom of the second layer)", "nearest_neighbours_A": "3 Ru at 2.45", "height_over_the_clean_slab's_outermost_atom_A": 1.88, "most_displaced_atom_of_the_slab": "Ru, by 0.05 Å", "adatom's_Bader_charge_e": 0.42, "adatom's_Hirshfeld_moment_muB": 3.45, "cell's_moment_muB": 3.58, "change_in_the_work_function_eV": -0.53, "atoms_around_the_adatom_A": "Fe 0.00 0.00 0.00; Ru 1.38 0.80 -1.86; Ru 0.00 -1.60 -1.86; Ru -1.39 0.80 -1.86; Ru 2.69 -1.56 -1.87; Ru 0.00 3.11 -1.87; Ru -2.70 -1.56 -1.87"}}, "clean_surface": {"work_function_eV": {"r²SCAN+rVV10": 5.15, "PBEsol": 5.18, "RPBE": 4.85}, "top_layer's_d_band_centre_from_the_Fermi_level_eV": {"r²SCAN+rVV10": {"Ru": -1.57}}}, "free_atom": {"moment_muB": {"r²SCAN+rVV10": 4.0, "PBEsol": 4.0, "RPBE": 4.0}}, "run_times": ["r²SCAN+rVV10 relaxation of a bulk metal in the DFT code (2 atoms): 12 s on 8 vCPUs (AMD EPYC).", "r²SCAN+rVV10 relaxation of a clean slab (64 atoms): 898 s on 16 vCPUs (AMD EPYC).", "search for sites and paths on the learned potential PET-OMat-S v1.0.0 (65 atoms): 105 s on 8 vCPUs (AMD EPYC).", "r²SCAN+rVV10 single points that steer the search in the DFT code, 2 runs (65 atoms): 279 to 287 s each on 16 vCPUs (AMD EPYC).", "search for sites and paths on the learned potential PET-OMat-S v1.0.0, corrected to the DFT points so far, 3 runs (65 atoms): 50 to 273 s each on 8 vCPUs (AMD EPYC, Intel Xeon).", "r²SCAN+rVV10 points that settle a minimum, and its search for lower states, in the DFT code, 2 runs (65 atoms): 607 to 1,459 s each on 16 vCPUs (AMD EPYC, Intel Xeon).", "r²SCAN+rVV10 points that settle a saddle, and its search for lower states, in the DFT code (65 atoms): 708 s on 16 vCPUs (AMD EPYC).", "r²SCAN+rVV10 single point of a clean slab, with the search for lower states, in the DFT code (64 atoms): 890 s on 16 vCPUs (AMD EPYC).", "r²SCAN+rVV10 states of a free atom in the DFT code (1 atoms): 74 s on 8 vCPUs (AMD EPYC).", "r²SCAN+rVV10 single points for the adatom's vibrations in the DFT code, 2 runs (65 atoms): 474 to 533 s each on 16 vCPUs (AMD EPYC).", "PBEsol relaxation of a bulk metal in the DFT code (2 atoms): 8 s on 8 vCPUs (AMD EPYC).", "PBEsol relaxation of a clean slab, 2 runs (64 atoms): 13 to 207 s each on 16 vCPUs (AMD EPYC).", "PBEsol single point of a clean slab, with the search for lower states, in the DFT code (64 atoms): 151 s on 16 vCPUs (AMD EPYC).", "PBEsol states of a free atom in the DFT code (1 atoms): 20 s on 8 vCPUs (AMD EPYC).", "PBEsol points that settle a minimum, and its search for lower states, in the DFT code, 2 runs (65 atoms): 163 to 341 s each on 16 vCPUs (AMD EPYC, Intel Xeon).", "PBEsol points that settle a saddle, and its search for lower states, in the DFT code (65 atoms): 278 s on 16 vCPUs (AMD EPYC).", "RPBE relaxation of a bulk metal in the DFT code (2 atoms): 8 s on 8 vCPUs (AMD EPYC).", "RPBE relaxation of a clean slab, 2 runs (64 atoms): 14 to 187 s each on 16 vCPUs (AMD EPYC).", "RPBE single point of a clean slab, with the search for lower states, in the DFT code (64 atoms): 196 s on 16 vCPUs (AMD EPYC).", "RPBE states of a free atom in the DFT code (1 atoms): 76 s on 8 vCPUs (AMD EPYC).", "RPBE points that settle a minimum, and its search for lower states, in the DFT code, 2 runs (65 atoms): 253 to 295 s each on 16 vCPUs (AMD EPYC, Intel Xeon).", "RPBE points that settle a saddle, and its search for lower states, in the DFT code (65 atoms): 542 s on 16 vCPUs (Intel Xeon)."]}